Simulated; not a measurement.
{"formula": "Ti3AuAl2", "space_group": "Cmmm", "property": "surface energy and work function", "of": {"face": "(0 1 0)", "terminations": ["Al, with Ti at 0.08 Å beneath it as cut", "TiAu, with Al at 1.92 Å beneath it as cut"]}, "method": {"name": "r²SCAN on a slab", "program": "dft"}, "notes": ["The cut breaks 12.1 Au–Al (2.74 Å), 12.1 Ti–Al (2.86 Å), 12.1 Ti–Au (2.91 Å) and 12.1 Ti–Ti (2.80 Å) bonds per nm², for the two new faces together.", "The slab's two sides differ, so its energy and stress are their means, and any pair of numbers is in the order of the terminations.", "The slab is bare and stoichiometric. A learned potential (PET-OMat) chose its cut and starting positions, from which r²SCAN relaxed it, with its middle held.", "The values leave out spin–orbit coupling.", "The remaining notes are on the crystal's structure and ground state.", "r²SCAN can give a metal moments that are too large, or that the real one lacks, and can choose the wrong order."], "caution": "Some of these results are doubtful; see the notes after them.", "values": {"mean_surface_energy_J_per_m2": null, "work_function_eV": null}, "structure": {"cell": {"a": 3.922, "b": 11.832, "c": 4.229}, "sites": [["Ti", "2a", 0, 0, 0], ["Ti", "4i", 0, 0.331, 0], ["Au", "2c", 0.5, 0, 0.5], ["Al", "4j", 0, 0.1622, 0.5]], "relaxed_in": "r²SCAN", "starting_structure": "a calculated one from the Open Quantum Materials Database", "slab": {"atoms": 24, "thickness_A": 11.8, "surface_cell": {"a": 3.92, "b": 8.46, "gamma": 90.0}}}, "ground_state": {"method": "r²SCAN", "program": "dft", "energy_above_hull_meV_per_atom": 0, "magnetic_order": "antiferromagnetic"}, "notes_on_the_results": {"notes": ["The slab, or the cell that it's set against, may not have kept the crystal's state of spins and orbitals. So its figures are unreliable, and none is given as a value."], "on_the_method": {"known_error": "None applies, since it gives no value."}}, "run_times": {"this_property": ["The learned potential PET-OMat, first guess at the structure, which DFT may not use (12 atoms): 10 s on 4 vCPUs (Intel Xeon).", "The learned potential PET-OMat, screening and relaxations of candidate slabs, 3 runs (at most 96 atoms): from 23 s (1 face) to 2.7 min (14 faces) on 16 vCPUs (AMD EPYC), summing to 3.7 min.", "r²SCAN relaxation in a fixed cell, 4 runs (spin-polarised, cell with vacuum): from 38 s (24 atoms, 50 k-points, 4 steps) to 2.4 min (60 atoms, 20 k-points, 4 steps) on 16 vCPUs (AMD EPYC), summing to 6.6 min.", "r²SCAN single point, 7 runs (spin-polarised): from 45 s (12 atoms, 1,078 k-points) to 4.0 min (60 atoms, 42 k-points, cell with vacuum) on 16 vCPUs (AMD EPYC), summing to 11 min.", "Together these used 5.7 vCPU-hours.", "These runs were for 4 cuts of its faces together."]}}